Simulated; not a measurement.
{"formula": "Mg3HgO4", "space_group": "Cmmm", "property": "point defect", "of": {"defect": "Gd on Hg's site"}, "method": {"name": "r²SCAN supercell at one k-point, searched from several starting structures in PBEsol, relaxed in VASP, given its energies by single points in our DFT code, corrected for its size, and set against HSE06's band edges, with the 4f electrons of Gd held in the core, as many as Gd³⁺ has, but only in VASP", "program": "VASP 6.6.1 for the supercells' structures, with our DFT code for their energies, our DFT code for the band edges and the permittivity, and pydefect 0.10.1 for the correction", "known_error": "This sort of defect wasn't checked systematically, but donors' levels deeper than 0.1 eV were 0.4 eV from measured ones on average, and anion vacancies' 0.6 eV; any level at which the 4f shell of Gd gains or loses an electron is missing, and so is any charge that needs one; formation energies were 0.5 eV off for Schottky and Frenkel pairs, nearly all in halides, and a like calculation of neutral oxygen vacancies was 0.8 eV off. All those tests but the oxygen vacancies' had VASP's energies for the supercells, and not our DFT code's. The cells weren't relaxed again in our DFT code, which would usually change the energies only slightly."}, "notes": ["Charges from +1 to −1 were calculated, in a supercell of 96 atoms whose images lie 10.8 Å apart. There, at one mean-value k-point, away from Γ, VASP relaxed ten defect structures with PBEsol, and then, with r²SCAN, the best at each charge that the defect held. A relaxation stops, often at its first step in the second functional, once it is predicted to gain under 4 meV more in the first or 8 meV in the second, and that gain is counted. One that runs out of steps may have up to 50 meV left. The size correction (after Kumagai and Oba) uses a static permittivity of 18 to 22 by axis.", "Only the nearest neighbours are listed, so longer bonds may be left out.", "The remaining notes are on the crystal's structure and ground state.", "The gap in r²SCAN is typically 20 to 30% too narrow, by our tests."], "caution": "Some of these results are doubtful; see the notes after them.", "values": {"host_band_gap_eV": 2.15, "stable_charges": [1, 0], "further_charges_may_be_stable": true, "transition_levels": [{"charges": "+1/0", "above_valence_band_eV": 2.14, "below_conduction_band_eV": 0.01, "kind": "shallow donor"}], "formation_energy_with_fermi_level_at_valence_band_top_eV": {"+1": -0.89, "0": 1.25}, "formation_energy_with_fermi_level_in_mid_gap_eV": 0.18, "growth_for_these_energies": {"chemical_potentials_from_elements_at_0_K_eV": {"Gd": -8.21, "Hg": 0.0}, "in_equilibrium_with": ["the phases into which the crystal would decompose, in its place", "elemental Hg", "solid MgO from the Materials Project", "solid MgHgO₂ (structure by analogy)", "solid Gd₂HgO₄ from the Materials Project"]}}, "structure": {"cell": {"a": 6.297, "b": 8.805, "c": 3.1}, "sites": [["Mg", "2a", 0, 0, 0], ["Mg", "4f", 0.25, 0.25, 0.5], ["Hg", "2b", 0.5, 0, 0], ["O", "4h", 0.2184, 0, 0.5], ["O", "4i", 0, 0.2371, 0]], "relaxed_in": "r²SCAN", "starting_structure": "a guess, made by putting other elements into a known structure and scaling its cell"}, "ground_state": {"method": "r²SCAN", "program": "our DFT code", "energy_above_hull_meV_per_atom": 171, "magnetic_order": "none"}, "notes_on_the_results": {"notes": ["Aligned by the mean electrostatic potential, HSE06's valence-band top lies 0.74 eV below r²SCAN's, and its conduction-band bottom 0.17 eV above r²SCAN's, whose gap is 1.23 eV with the supercell's settings. These values leave out spin–orbit coupling, which narrows the ground state's gap by 0.05 eV. Unless it is said below, a deep level stays put while those edges move, so its depth changes by that edge's shift.", "The formation energies and levels are from single points in our DFT code with r²SCAN, at the same k-point, on the structures that VASP relaxed: the perfect cell's and the defect's at a charge of +1. The elements' energies are our DFT code's too, as the chemical potentials are. The structures, the spins, the orbitals that decide which states count and the band masses are VASP's. So are r²SCAN's own gap and band edges above. In our DFT code, Gd's seven 4f electrons are in the valence, with their spins parallel to any others.", "The level (+1/0) is shallow: no deeper state of its electron was found by a search that began in PBEsol, and a hydrogen-like model with a calculated band mass of 0.27 free-electron masses binds it by under 0.01 eV.", "At a charge of +1, it has 6 O at 2.27 Å, where Hg had 6 O at 2.31 to 2.35 Å.", "By these energies the crystal can't form from O₂ at 1000 K and 1 bar (−1.10 eV for O), so, of the growths that its competing phases allow, the one that needs the least of that gas is taken, whether or not it is the best. These energies put the crystal 171 meV per atom above its competing phases of other formulas, so it is taken as level with them, which narrows the chemical potentials' range or fixes them.", "In VASP the 4f electrons of Gd are held in the core, so any band edge, level or trapping that they would bring is left out. At a charge of −1 the extra electrons spread widely from each of the search's usual starting structures that settled in PBEsol, whose conduction band lies too low. So four distorted starting structures were relaxed again at a k-point where that band lies 0.81 eV higher. None gave a settled structure with those electrons localised in the gap. A DX centre isn't ruled out.", "With the Fermi level less than 0.89 eV above the valence-band top its energy is below zero, so it would form until it had pushed the Fermi level back. No growth is in equilibrium with so unstable a crystal. Its own atoms' chemical potentials are on average 0.17 eV higher than those that are used, and one element's may be many times that, which would shift the formation energies, but not the levels."]}, "run_times": {"this_property": ["Our DFT code, r²SCAN single point, 3 runs: from 4 s (8 atoms, 120 k-points) to 2.4 min (96 atoms, 1 k-point, spin-polarised, charged cell) on 4 vCPUs, summing to 3.4 min.", "Our DFT code, HSE06 single point with band energies (8 atoms, 225 k-points, bands at 4 k-points): 50 s on 16 vCPUs (AMD EPYC).", "Our DFT code, r²SCAN single point with band energies (8 atoms, 250 k-points, bands at 4 k-points): 4 s on 4 vCPUs (AMD EPYC).", "Our DFT code, r²SCAN DFPT Γ-point phonons, permittivity and Born charges with their ground state (8 atoms, 180 k-points, further k-points of its own for the field's response): 21 s on 16 vCPUs (AMD EPYC).", "pydefect, finite-size charge corrections, 10 runs: 2 to 3 s each on 4 vCPUs (AMD EPYC), summing to 23 s.", "Its runs, timed or not, include those on the perfect crystal, and any on an element, but not those behind its hull of competing phases."]}}